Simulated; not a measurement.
{"material": "amorphous SiO₂/largely crystalline HfO₂ with an oxide layer of 75% Mg and 25% Li", "family": "dipole layers between amorphous silica and largely crystalline hafnia", "design": {"dopant": "Mg", "codopant": "Li", "share": 25}, "added_cations_1e14_per_cm2": {"Li": 1.81, "Mg": 5.44}, "method": "Learned potentials made this structure. NEP89 quenched the two films, and PET-MAD relaxed them, and then, with every mass set to 25 u, melted the middle of the stack at 5000 K, held it at 3200 K for 4.5 ps, cooled it to 1400 K in 9 ps and then to 100 K, and relaxed it. r²SCAN at 500 eV (PAW, Γ point, dipole correction) then relaxed it for up to 12 steps, towards 0.12 eV/Å. Atoms tagged 0 stayed where the potentials put them, and those tagged 2 moved as one body. The undoped stacks' and crystalline oxides' values were calculated beforehand in the DFT code, with the same PAW files. A threshold shift is the vacuum step of a blank, which is the same stack with a layer of HfO₂, less this stack's.", "check_against_measurements": "This method missed its check: for six elements, differences between mean shifts were 0.32 V off, where 0.25 was allowed and predicting no change gives 0.44. That supports a large change's direction, and not its size. The other quantities are unchecked. No measured shift was compared for Li.", "limits": "There is no silicon channel, gate metal or fixed charge, and the layer was put at the interface by hand. The potentials have no explicit long-range electrostatics. PET-MAD's energies favour large dipoles more than r²SCAN's do, so it probably exaggerates differences between layers. The slab's free faces can set its gap. The melt's height is fixed by an assumed volume for each oxide, which the added thickness mostly repeats.", "note": "This is one small glass. Its step scatters from glass to glass by 0.6 to 1.2 V, depending on the layer, so only the mean of many is a prediction. A state's shares are as the DFT code divides it among the atoms, and another division would give other shares.", "zero_of_the_shifts": "The blank only adds HfO₂ to HfO₂, which should shift nothing, yet its vacuum step lies 0.26 ± 0.05 V from that of the stack with no layer, for an unknown cause. So the zero of these shifts is unsure by about that much, and those from the blank were mostly more negative than the measured ones.", "threshold_shift_of_all_cells_V": {"mean": -0.521, "standard_error": 0.086, "cells": 126, "mean_from_the_stack_with_no_layer": -0.262}, "r2SCAN": {"vacuum_step_hafnia_less_silica_eV": -3.332, "slab_gap_eV": 1.344, "highest_filled_state_shares": {"O": 0.93, "Si": 0.04, "Hf": 0.0, "Mg": 0.0, "Li": 0.03}, "lowest_empty_state_shares": {"O": 0.4, "Si": 0.0, "Hf": 0.6, "Mg": 0.0, "Li": 0.0}, "threshold_shift_V": 2.363, "largest_force_left_eV_per_angstrom": 0.04, "dopants": {"Li": {"effective_coordination_number": 2.21, "oxygen_bond_angstrom": 1.878, "share_of_its_oxygens_on_Si": 1.0, "share_of_its_oxygens_on_Hf": 0.0}, "Mg": {"effective_coordination_number": 4.2, "oxygen_bond_angstrom": 1.994, "share_of_its_oxygens_on_Si": 0.61, "share_of_its_oxygens_on_Hf": 0.5}}, "Si_O_Si_bridges": 42, "oxygens_on_one_Si": 13, "O_O_bonds": 0}, "structure_from_the_learned_potentials": {"cell_angstrom": [10.5, 10.5, 28.0], "elements": "O O O Si O O Si O O Si Si Si O O Si Si O Si O Si O Si Si Si O O Si O Si O O O Si Si O O Si O O Si O O Si O O O O O O O O O O Si O Si Si O O Si O O O O O O O O Si O O O O Hf Hf O O O O O O O O Hf Hf O O Hf O O O Hf O O O O Hf Hf O O O O Hf O Hf O O O Hf O Hf Hf O O O O O Hf Hf Hf O O O Hf Hf O O Hf O Hf O O O Hf O Hf O O O O Hf O Hf O Mg Mg Mg Mg O O O Mg O O Li O Li O Mg", "tags": "011011110011110001000010000011011101011110111101000011001110011110001010212112212221211212111111112222111222212212111221122122111222221121122211111111111111111", "positions_angstrom": [[9.99, 1.163, 5.388], [7.158, 2.557, 14.783], [3.631, 6.426, 12.892], [6.334, 0.602, 7.178], [10.364, 8.428, 9.353], [8.057, 6.04, 12.379], [8.898, 6.088, 13.764], [1.873, 8.486, 14.053], [8.33, 4.993, 7.88], [7.31, 4.896, 9.144], [0.204, 1.774, 9.318], [3.578, 7.685, 9.245], [1.041, 9.121, 11.605], [1.21, 2.759, 10.119], [10.016, 8.405, 7.768], [2.273, 7.023, 6.998], [2.165, 5.665, 6.1], [6.64, 6.196, 11.593], [5.89, 4.426, 8.464], [10.462, 2.546, 6.177], [2.137, 4.033, 8.169], [7.879, 7.685, 5.954], [3.906, 4.909, 12.11], [8.198, 4.75, 6.264], [9.816, 9.944, 7.268], [5.176, 10.099, 6.626], [4.969, 8.501, 6.848], [7.59, 0.715, 6.159], [7.383, 1.306, 13.502], [7.049, 6.268, 10.009], [8.616, 7.689, 7.392], [7.302, 1.936, 12.024], [8.201, 3.676, 15.452], [2.147, 9.493, 12.774], [2.608, 6.528, 8.523], [7.824, 3.859, 10.262], [9.007, 10.452, 5.942], [8.693, 0.527, 13.856], [3.144, 4.504, 10.742], [8.499, 2.652, 11.131], [5.145, 10.399, 16.171], [3.49, 7.952, 6.403], [4.382, 7.716, 12.146], [2.155, 0.507, 13.16], [9.259, 1.696, 10.076], [10.33, 5.36, 13.493], [8.546, 9.016, 5.191], [8.032, 5.167, 14.836], [6.987, 0.029, 8.543], [0.841, 7.789, 7.047], [8.214, 6.169, 5.421], [1.482, 3.083, 5.816], [4.164, 7.125, 10.604], [5.689, 9.682, 14.744], [6.249, 7.796, 6.11], [5.566, 3.624, 7.065], [1.772, 4.279, 9.769], [6.028, 7.621, 12.127], [0.885, 0.323, 9.477], [2.477, 4.132, 6.584], [10.492, 2.224, 7.76], [5.06, 4.186, 16.897], [4.721, 8.521, 14.262], [2.559, 8.924, 9.423], [5.551, 5.02, 11.885], [5.664, 2.043, 7.378], [4.088, 3.887, 6.437], [4.992, 8.235, 8.436], [1.075, 9.324, 9.988], [6.736, 4.058, 6.017], [0.684, 5.33, 10.187], [9.41, 3.754, 5.834], [3.584, 0.453, 20.795], [8.778, 0.523, 18.657], [2.171, 5.71, 21.28], [2.09, 5.874, 15.34], [2.356, 9.21, 19.133], [8.792, 2.211, 22.76], [8.794, 9.207, 22.761], [2.439, 5.848, 19.022], [1.056, 0.46, 20.995], [6.307, 3.961, 20.995], [0.734, 9.211, 22.807], [6.308, 5.687, 17.562], [10.088, 0.459, 22.387], [2.233, 3.957, 17.191], [2.584, 7.731, 17.071], [2.172, 9.21, 21.28], [4.888, 9.366, 18.679], [8.793, 5.711, 22.762], [10.366, 10.412, 16.17], [8.94, 3.819, 18.724], [10.058, 2.16, 18.045], [7.706, 7.336, 17.285], [7.763, 2.223, 19.254], [7.083, 9.062, 15.332], [3.876, 7.541, 18.683], [5.666, 2.014, 16.393], [8.835, 7.454, 20.803], [3.542, 9.208, 22.753], [8.836, 0.455, 20.804], [0.734, 2.211, 22.808], [1.092, 9.226, 17.412], [7.685, 3.901, 17.009], [1.4, 5.882, 17.272], [6.308, 0.462, 20.995], [3.583, 3.957, 20.797], [1.055, 3.96, 20.992], [4.836, 7.46, 22.382], [10.177, 5.392, 18.355], [7.424, 9.211, 21.288], [2.17, 2.211, 21.28], [10.115, 9.346, 18.742], [5.982, 2.21, 22.808], [5.206, 7.344, 17.066], [9.502, 3.289, 12.18], [4.189, 2.275, 15.289], [4.835, 0.459, 22.381], [10.088, 3.959, 22.386], [0.688, 1.764, 16.315], [2.532, 2.238, 19.244], [1.057, 7.459, 20.994], [6.309, 7.461, 20.997], [3.702, 3.873, 18.59], [4.836, 3.96, 22.381], [5.982, 5.709, 22.809], [7.667, 9.164, 19.112], [6.496, 9.11, 17.367], [4.935, 5.682, 18.988], [7.422, 2.211, 21.287], [3.541, 2.208, 22.751], [3.542, 5.711, 22.752], [0.735, 5.709, 22.807], [10.088, 7.459, 22.386], [2.158, 0.534, 17.171], [9.126, 7.394, 18.623], [3.585, 7.456, 20.796], [7.399, 0.517, 17.25], [7.702, 5.576, 19.129], [8.833, 3.958, 20.804], [7.423, 5.711, 21.289], [5.982, 9.212, 22.808], [3.528, 0.516, 18.706], [3.594, 9.105, 12.085], [0.162, 3.41, 13.639], [0.863, 6.876, 14.041], [8.99, 9.404, 14.811], [3.159, 1.967, 13.651], [9.685, 3.096, 15.436], [1.572, 2.653, 14.78], [9.395, 7.541, 14.26], [3.32, 7.507, 15.093], [0.042, 7.482, 17.077], [5.992, 0.45, 13.746], [9.904, 5.066, 11.379], [3.499, 3.878, 13.275], [6.743, 8.965, 9.278], [4.838, 2.01, 18.239], [3.048, 4.021, 15.268]]}, "structure_after_r2SCAN": {"cell_angstrom": [10.5, 10.5, 28.0], "elements": "O O O Si O O Si O O Si Si Si O O Si Si O Si O Si O Si Si Si O O Si O Si O O O Si Si O O Si O O Si O O Si O O O O O O O O O O Si O Si Si O O Si O O O O O O O O Si O O O O Hf Hf O O O O O O O O Hf Hf O O Hf O O O Hf O O O O Hf Hf O O O O Hf O Hf O O O Hf O Hf Hf O O O O O Hf Hf Hf O O O Hf Hf O O Hf O Hf O O O Hf O Hf O O O O Hf O Hf O Mg Mg Mg Mg O O O Mg O O Li O Li O Mg", "tags": "011011110011110001000010000011011101011110111101000011001110011110001010212112212221211212111111112222111222212212111221122122111222221121122211111111111111111", "positions_angstrom": [[9.99, 1.163, 5.388], [7.245, 2.396, 14.471], [3.707, 6.382, 12.853], [6.334, 0.602, 7.178], [10.347, 8.426, 9.358], [8.081, 6.038, 12.264], [8.97, 5.986, 13.604], [1.912, 8.354, 14.052], [8.33, 4.993, 7.88], [7.31, 4.896, 9.144], [0.228, 1.761, 9.297], [3.58, 7.689, 9.24], [1.01, 9.042, 11.614], [1.209, 2.758, 10.137], [10.016, 8.405, 7.768], [2.273, 7.023, 6.998], [2.165, 5.665, 6.1], [6.678, 6.269, 11.485], [5.89, 4.426, 8.464], [10.462, 2.546, 6.177], [2.137, 4.033, 8.169], [7.879, 7.685, 5.954], [3.992, 4.906, 11.985], [8.198, 4.75, 6.264], [9.816, 9.944, 7.268], [5.176, 10.099, 6.626], [4.969, 8.501, 6.848], [7.59, 0.715, 6.159], [7.42, 1.143, 13.222], [7.091, 6.319, 9.915], [8.616, 7.689, 7.392], [7.19, 1.761, 11.761], [8.318, 3.474, 15.142], [2.107, 9.404, 12.783], [2.608, 6.528, 8.523], [7.862, 3.886, 10.258], [9.007, 10.452, 5.942], [8.719, 0.338, 13.531], [3.164, 4.534, 10.661], [8.426, 2.565, 11.025], [5.219, 10.149, 15.954], [3.49, 7.952, 6.403], [4.432, 7.769, 12.166], [2.023, 0.39, 13.292], [9.259, 1.678, 9.993], [10.371, 5.238, 13.265], [8.546, 9.016, 5.191], [8.123, 5.016, 14.659], [6.987, 0.029, 8.543], [0.841, 7.789, 7.047], [8.214, 6.169, 5.421], [1.482, 3.083, 5.816], [4.151, 7.162, 10.622], [5.757, 9.495, 14.505], [6.249, 7.796, 6.11], [5.566, 3.624, 7.065], [1.766, 4.285, 9.748], [6.086, 7.694, 12.002], [0.905, 0.32, 9.537], [2.477, 4.132, 6.584], [10.492, 2.224, 7.76], [5.154, 3.964, 16.499], [4.766, 8.35, 13.998], [2.548, 8.918, 9.427], [5.619, 5.069, 11.759], [5.664, 2.043, 7.378], [4.088, 3.887, 6.437], [4.992, 8.235, 8.436], [1.067, 9.298, 9.992], [6.736, 4.058, 6.017], [0.67, 5.309, 10.208], [9.41, 3.754, 5.834], [3.794, 0.185, 20.422], [9.028, 0.268, 18.218], [2.382, 5.442, 20.907], [2.163, 5.621, 15.052], [2.539, 8.967, 18.753], [9.002, 1.943, 22.387], [9.004, 8.939, 22.388], [2.627, 5.571, 18.691], [1.266, 0.192, 20.622], [6.518, 3.693, 20.622], [0.945, 8.943, 22.434], [6.469, 5.435, 17.184], [10.298, 0.191, 22.014], [2.36, 3.672, 16.895], [2.743, 7.445, 16.762], [2.383, 8.941, 20.907], [5.08, 9.079, 18.388], [9.003, 5.443, 22.389], [10.411, 10.25, 15.964], [9.096, 3.55, 18.351], [10.274, 1.953, 17.705], [7.863, 7.096, 16.937], [7.977, 1.931, 18.886], [7.146, 8.835, 15.014], [4.051, 7.275, 18.323], [5.77, 1.785, 16.009], [9.046, 7.186, 20.43], [3.752, 8.939, 22.38], [9.046, 0.187, 20.431], [0.944, 1.942, 22.435], [1.25, 8.981, 17.017], [7.775, 3.619, 16.704], [1.537, 5.615, 16.967], [6.518, 0.194, 20.622], [3.793, 3.689, 20.424], [1.265, 3.692, 20.619], [5.046, 7.192, 22.009], [10.327, 5.136, 18.025], [7.634, 8.943, 20.915], [2.381, 1.943, 20.907], [10.325, 9.076, 18.404], [6.192, 1.942, 22.435], [5.361, 7.094, 16.704], [9.313, 3.126, 12.218], [4.24, 2.003, 15.0], [5.045, 0.191, 22.007], [10.298, 3.691, 22.013], [0.895, 1.585, 15.958], [2.727, 1.95, 18.882], [1.268, 7.191, 20.621], [6.519, 7.193, 20.624], [3.87, 3.601, 18.23], [5.046, 3.691, 22.008], [6.193, 5.441, 22.436], [7.878, 8.909, 18.757], [6.662, 8.856, 17.07], [5.126, 5.416, 18.625], [7.633, 1.943, 20.914], [3.751, 1.94, 22.378], [3.753, 5.443, 22.379], [0.946, 5.44, 22.434], [10.298, 7.191, 22.013], [2.318, 0.29, 16.803], [9.294, 7.137, 18.258], [3.795, 7.187, 20.422], [7.587, 0.232, 16.883], [7.866, 5.324, 18.765], [9.043, 3.69, 20.431], [7.633, 5.442, 20.916], [6.192, 8.944, 22.435], [3.724, 0.244, 18.305], [3.555, 9.132, 12.063], [0.262, 3.32, 13.366], [0.95, 6.719, 13.793], [9.069, 9.278, 14.542], [3.204, 1.851, 13.334], [9.797, 2.895, 15.171], [1.688, 2.627, 14.484], [9.506, 7.41, 14.117], [3.431, 7.209, 14.837], [0.206, 7.222, 16.749], [6.029, 0.312, 13.582], [9.761, 4.949, 11.21], [3.704, 3.765, 13.079], [6.734, 8.954, 9.224], [5.019, 1.782, 17.887], [3.227, 3.84, 15.011]]}, "run_times": ["melt and quench of 2 cells with the learned potential PET-MAD, 64 runs (159 atoms): 2,486 to 4,878 s each on 4 vCPUs (AMD EPYC, Intel Xeon).", "r²SCAN relaxation, 127 runs (159 atoms): 87 to 1,360 s each on 16 vCPUs (AMD EPYC, Intel Xeon).", "HSE06 single point, 4 runs (159 atoms): 569 to 758 s each on 16 vCPUs (Intel Xeon)."]}